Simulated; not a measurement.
{"formula": "CaPdTe", "space_group": "P6_3mc", "property": "band gap", "method": {"name": "HSE06, without phonons or spin–orbit coupling, but for the values that name the coupling", "program": "dft", "known_error": "In our tests on nine compounds of Pd, Pt or Ir without moments, none an oxide, fluoride or chloride, HSE06 missed the measured gap by 0.3 eV on average, either way."}, "notes": ["The change that spin–orbit coupling makes to the gap is from HSE06 made self-consistent with it."], "caution": "Some of these results are doubtful; see the notes after them.", "values": {"band_gap_eV": 0.23, "gap_type": "direct", "valence_top_at": "Γ", "conduction_bottom_at": "Γ", "least_direct_gap_eV": 0.23, "band_gap_with_spin_orbit_eV": 0.12, "least_direct_gap_with_spin_orbit_eV": 0.12}, "structure": {"cell": {"a": 4.58, "c": 7.958}, "sites": [["Ca", "2a", 0, 0, 0], ["Pd", "2b", "1/3", "2/3", 0.2454], ["Te", "2b", "1/3", "2/3", 0.752]], "relaxed_in": "r²SCAN", "starting_structure": "a calculated one from the Alexandria database"}, "ground_state": {"method": "r²SCAN", "program": "dft", "energy_above_hull_meV_per_atom": 79, "band_gap_eV": 0.0, "band_gap_with_spin_orbit_eV": 0.0, "magnetic_order": "none"}, "notes_on_the_results": {"notes": ["In so narrow a gap the coupling may have inverted the bands, which this calculation doesn't check.", "The remaining notes are on the crystal's structure and ground state.", "The ground state's bands, in r²SCAN, touch or overlap only slightly, and that functional can close a real gap."]}, "run_times": {"this_property": ["HSE06 single point with band energies, 3 runs (6 atoms, 144 k-points): from 27 s to 32 s (both of those: bands at 3 k-points) on 16 vCPUs, summing to 87 s.", "HSE06 single point (6 atoms, 144 k-points): 16 s on 16 vCPUs (Intel Xeon).", "HSE06+SOC single point with band energies, 3 runs (6 atoms, 144 k-points): from 3.5 min (bands at 1 k-point) to 4.8 min (bands at 3 k-points) on 16 vCPUs, summing to 13 min.", "Together these used 3.9 vCPU-hours."]}}